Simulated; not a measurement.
{"formula": "K2Cu2PaTe4", "space_group": "C2/m", "property": "refractive index and optical absorption", "method": {"name": "r²SCAN+rVV10 by independent particles, moved to HSE06's gap, without excitons, local fields, phonons or spin–orbit coupling", "program": "dft", "known_error": "We have no test on magnets, and in our tests on 54 other crystals with direct gaps over 1.2 eV, it missed the refractive index measured below the gap by 3% on average."}, "notes": ["In a magnet one shift for all transitions is crude, and those within an ion's own shell, which colour many such crystals, are missing. Its magnetic order, with its orbitals, has less symmetry than the given structure, and so adds to any difference between polarisations. Domains, or warmth, would average that part out. With Pa, spin–orbit coupling could lower the edge by anything from almost nothing to about 1.2 eV, and no value from this spectrum is corrected for that. If p, d or f levels of Pa and Te form a band edge, spin–orbit coupling mixes them, which can brighten a weak or forbidden transition, though not one that parity forbids, and can shrink the spread between polarisations. r²SCAN+rVV10 misplaces the f levels of Pa, so the transitions from or to them are unreliable.", "Spin–orbit coupling, which is left out, splits a partly filled f shell, and may change the gap and this spectrum markedly.", "The onsets share the error of HSE06's gap. We have no test on such magnets, and in our tests on four magnetic dioxides of actinides HSE06 missed the measured gap by 0.3 eV on average.", "The remaining notes are on the crystal's structure and ground state.", "Few compounds of Pa have been made, so a missing competing phase is likelier than usual.", "A partly filled 5f shell has several states in r²SCAN, and a calculation can end in one that is up to 0.1 eV per atom above the lowest, with another gap and another ranking of the magnetic orders.", "With moments on an open 5f shell, the gap in r²SCAN+rVV10 was typically one to two thirds of HSE06's in our tests, both without spin–orbit coupling, which may narrow them.", "With spin–orbit coupling a gap in r²SCAN+rVV10 is usually too narrow, so it needn't be nearer the real one than the gap without.", "r²SCAN+rVV10 can choose the wrong magnetic order, or give one to a crystal that really has none."], "caution": "Some of these results are doubtful; see the notes after them.", "structure": {"cell": {"a": 15.817, "b": 4.349, "c": 8.34, "beta": 109.79}, "sites": [["K", "4i", 0.1363, 0, 0.5616], ["Cu", "4i", 0.318, 0, 0.0071], ["Pa", "2a", 0, 0, 0], ["Te", "4i", 0.204, 0, 0.1845], ["Te", "4i", 0.4779, 0, 0.2455]], "relaxed_in": "r²SCAN+rVV10", "starting_structure": "a calculated one from the Alexandria database"}, "values": {"refractive_index_at_long_wavelengths": 2.72, "electronic_permittivity": 7.42, "refractive_index_at_589_nm": 3.15, "refractive_index_at_589_nm_by_polarisation": {"perpendicular to the ab plane": 2.8, "at 3° from b": 3.17, "at 3° from a": 3.45}, "birefringence_at_long_wavelengths": 0.277, "birefringence_at_589_nm": 0.641, "abbe_number": null, "onset_of_direct_absorption_at_1_per_μm_eV": 1.76, "onset_above_band_gap_eV": 0.72, "onset_of_direct_absorption_at_10_per_μm_eV": 2.43, "direct_absorption_at_589_nm_per_μm": 3.2, "efficiency_of_an_ideal_solar_cell_0.5_μm_thick_by_direct_absorption_percent": 20.1}, "ground_state": {"method": "r²SCAN+rVV10", "program": "dft", "energy_above_hull_meV_per_atom": 3, "magnetic_order": "antiferromagnetic"}, "notes_on_the_results": {"notes": ["Every transition is moved up by 0.50 eV, which makes the least direct gap 1.05 eV, as in HSE06. That is also its band gap.", "The transition across r²SCAN+rVV10's least direct gap is weak: its Kane energy 2|p|²/m is 0.02 eV, as a mean over polarisations. The first transition at that point whose mean Kane energy is 1 eV or more lies 1.64 eV higher.", "Direct absorption that is under 1 per μm, but can still matter in a thick piece, begins at the least direct gap of 1.05 eV.", "Some polarisation reaches 1 per μm at 1.17 eV, but from 1.19 to 1.46 eV none does, and only at 1.85 eV do they all. The first polarisation lies along a and the last at 4° from c, 75° apart. In between, the strongest absorption falls back to 0.46 per μm, at 1.42 eV.", "Up to 8 eV, the mean ε₂, smoothed by 0.1 eV, has peaks of 8.5 at 3.4 eV and 8.8 at 5.7 eV.", "Light of 589 nm lies above the direct gap, so the index there is the real part of a complex one, which we haven't tested and which can change fast with the wavelength. The mean index rises by 0.2419 from 656 to 486 nm, for an Abbe number of 8.9, which doesn't count, since the crystal absorbs at or near those wavelengths.", "Sunlight (AM1.5G) offers 45.8 mA/cm² above the band gap of 1.05 eV, of which a film 500 nm thick on a mirror, with no reflection at its front, absorbs 29.4. With only the radiative loss of a perfect absorber with that gap, a film's efficiency would be 20.1%.", "A weaker band lies below the main absorption, and the onset at 1 per μm may be either's.", "The remaining notes are on the crystal's structure and ground state.", "The ground state's moments on protactinium are the spins alone, without the orbital moments that spin–orbit coupling brings. The real moments on protactinium, and their order, may be quite different, or they may vanish.", "In its magnetic order, a distortion shifts atoms by up to 0.02 Å, which is averaged out in the structure that is given.", "The ground state's band edges weren't searched for again with spin–orbit coupling, so its gap with that may be too wide."]}, "run_times": {"this_property": ["HSE06 single point with band energies, 2 runs (18 atoms, 18 k-points, bands at 6 k-points, spin-polarised): 12 to 20 min each on 32 vCPUs.", "PBEsol+U single point, 2 runs (18 atoms, 8 k-points, spin-polarised): 20 s to 4.9 min each on 4 vCPUs (AMD EPYC).", "PBEsol+U search for the lowest filling of the orbitals (18 atoms, 8 k-points, spin-polarised, light settings): 3.3 min on 4 vCPUs (AMD EPYC).", "r²SCAN+rVV10 single point with independent-particle optics, with its SCF unconverged, 2 runs (18 atoms, 240 k-points, spin-polarised): 20 min (1 k-point for the optics, 53 empty bands) and 21 min (119 empty bands) on 16 vCPUs (Intel Xeon).", "r²SCAN+rVV10 single point with independent-particle optics, 2 runs (18 atoms, 240 k-points, spin-polarised): 27 min (1 k-point for the optics, 53 empty bands) and 1.7 h (119 empty bands, k·p interpolation between the k-points) on 32 vCPUs (Intel Xeon).", "Together these used 99 vCPU-hours."]}}